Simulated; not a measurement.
{"formula": "CeNdOsI", "space_group": "R3m", "property": "relaxed structure and formation energy", "method": {"name": "r²SCAN+rVV10", "program": "our DFT code", "known_error": "On compounds with a large volume per atom in our tests, it missed measured formation enthalpies by 0.06 eV per atom and volumes by 1.7% on average."}, "notes": ["A learned potential took the relaxation's first steps, and DFT finished it. No distortion of lower symmetry was looked for, except any that an order of spins or orbitals brings, so the crystal may be unstable against one.", "The hull is built from a list of measured and predicted phases of these elements, in the same method. Most of those were relaxed by a learned potential and then loosely by DFT, which in a few left the potential's cell as it was.", "The states at the Fermi level are averaged over about 0.1 eV.", "Our list of phases has no other structure of this formula, so none was compared.", "Nd is calculated as trivalent, with its 4f electrons held in the core, so their moment and levels are left out. Its PAW file is pslibrary's, regenerated with an added f projector that was set by agreement with VASP."], "caution": "Some of these results are doubtful; see the notes after them.", "values": {"formation_energy_eV_per_atom": -0.674, "energy_above_hull_meV_per_atom": 57, "band_gap_eV": 0.0, "states_at_fermi_level_per_eV_per_atom": 0.67, "unenhanced_sommerfeld_coefficient_mJ_per_K2_per_mol_of_atoms": 1.58, "density_g_per_cm3": 8.6, "volume_Å3_per_atom": 29.05, "magnetic_order_without_the_4f_moments_of_Nd": "ferromagnetic", "kind_of_order_is_decided_in_this_method": false, "net_moment_without_the_4f_moments_of_Nd_μB_per_formula_unit": 0.24, "dimensions_of_bonding": 3, "is_polar": true, "nearest_neighbours_Å": {"Ce–Os": 2.67, "Nd–Os": 2.91, "Nd–I": 3.45}, "neighbours": {"Ce": "3 Os at 2.67 Å, 3 I at 3.47 Å and 3 Nd at 3.79 Å", "Nd": "3 Os at 2.91 Å, 3 I at 3.45 Å and 3 Ce at 3.79 Å", "Os": "3 Ce at 2.67 Å and 3 Nd at 2.91 Å", "I": "3 Nd at 3.45 Å and 3 Ce at 3.47 Å [distorted INd₃Ce₃ trigonal prism]"}, "lowest_mixture_of_other_formulas": [{"formula": "Nd3OsI3", "space_group": "P2_1/m", "share_of_atoms": 0.583, "formation_energy_eV_per_atom": -1.115, "structure_is_by_analogy": true}, {"formula": "Ce5Os3", "space_group": "P-1", "share_of_atoms": 0.381, "formation_energy_eV_per_atom": -0.19, "structure_is_by_analogy": true}, {"formula": "CeOs2", "space_group": "P6_3/mmc", "share_of_atoms": 0.036, "formation_energy_eV_per_atom": -0.215, "structure_is_from": "the Materials Project"}], "energy_above_that_mixture_meV_per_atom": 57}, "structure": {"cell": {"a": 4.086, "c": 24.107}, "sites": [["Ce", "3a", 0, 0, 0], ["Nd", "3a", 0, 0, 0.2102], ["Os", "3a", 0, 0, 0.6144], ["I", "3a", 0, 0, 0.4388]], "relaxed_in": "r²SCAN+rVV10", "before_relaxation": {"source": "a calculated one from the Alexandria database", "space_group": "R3m", "cell": {"a": 4.131, "c": 24.334}, "sites": [["Ce", "3a", 0, 0, 0], ["Nd", "3a", 0, 0, 0.2109], ["Os", "3a", 0, 0, 0.6136], ["I", "3a", 0, 0, 0.4386]]}}, "notes_on_the_results": {"notes": ["The formation energy is relative to fcc Ce, double hcp Nd, hcp Os and solid I₂.", "Holding 4f in the core leaves false steps in formation energy from one lanthanide to the next. The energy above the hull mostly cancels these steps. r²SCAN leaves the 4f electron of trivalent Ce at the Fermi level, which can make an insulator a metal. A partly filled 4f shell has several states in r²SCAN, and a calculation can end in one that is up to 0.1 eV per atom above the lowest. A frozen 4f shell overstates the lanthanides' contraction. In our r²SCAN tests against measured cells, insulators' volumes were typically 2% too large with Pr or Nd and 1 to 2% too small with Dy to Tm, against 0.5% too large with Y, La or Lu. Nd is really divalent in salts such as its diiodide, but is held trivalent here. This crystal's salt-forming anions can't take three electrons from each Nd, so it may really hold Nd²⁺, with another gap, volume and energy, or lie above a mixture that does.", "The magnetic order is undecided, since the lowest states are too close to rank with confidence. DFT often gives a metal weak moments, outside its 4f shells, that the real one lacks, so this one's may not be real.", "It has no run with spin–orbit coupling, since our DFT code can't add it with our PAW files that hold 4f electrons in the core, and we didn't run VASP with it on such a magnet."]}, "run_times": {"relaxation_and_ground_state": ["The learned potential PET-OMat, first guess at the structure, which DFT may not use (4 atoms): 9 s on 4 vCPUs (AMD EPYC).", "Our DFT code, r²SCAN+rVV10 single point, 4 runs: from 30 s (4 atoms, 400 k-points, light settings) to 1.8 min (8 atoms, 200 k-points, spin-polarised, light settings) on 4 vCPUs (Intel Xeon), summing to 4.0 min.", "Our DFT code, r²SCAN+rVV10 single point, 2 runs (8 atoms, 200 k-points, spin-polarised, light settings): 59 to 95 s each on 16 vCPUs (Intel Xeon).", "Our DFT code, r²SCAN+rVV10 relaxation, 3 runs (4 atoms): from 71 s (2,048 k-points, 6 steps) to 4.4 min (2,048 k-points, spin-polarised, 5 steps) on 16 vCPUs, summing to 6.9 min.", "Our DFT code, r²SCAN+rVV10 single point with band energies (4 atoms, 2,048 k-points, bands at 213 k-points, spin-polarised): 1.8 min on 16 vCPUs (Intel Xeon).", "Together these used 3.3 vCPU-hours."]}}